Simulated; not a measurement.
{"material": "amorphous Be₀.₆Hf₀.₄O₁.₄ on GaN", "family": "amorphous insulators on GaN and silicon carbide", "design": {"channel": "GaN", "host": "Be", "guest": "Hf", "share": 0.4, "nitrogen": 0}, "what": "one periodic stack of amorphous Be₀.₆Hf₀.₄O₁.₄ and GaN(0001), with two interfaces", "formula": "Be32Ga120Hf21H18N120O83", "method": "Quenched from the melt with the learned potential PET-MAD, and partly relaxed in r²SCAN with the channel's inner planes held. The barriers use this stack's line-up, HSE06 edges for the channel, and dielectric-dependent PBE0 edges for the vibrating glass. The channel is two mirrored halves, whose backs are capped with hydrogen and face each other across a gap.", "check_against_measurements": {"summary": "Barriers for holes were compared with 18 photoemission values from three groups, mostly of simple oxides on GaN. A change of insulator within one group's values was 0.63 eV off, against 1.03 eV for predicting no change, but among the metal oxides alone it was hardly better than predicting no change. Barriers for electrons failed the same check (1.6 eV off, no better than no change), and oxynitrides, the interface's own dipole and the other properties are unchecked.", "properties": {"barrier for holes": {"bar": "missed, with an error in a change of 0.63 eV, where 0.5 was allowed and predicting no change gives 1.03", "least_change_taken_as_resolved": "0.65 eV"}}, "failed": {"barrier for electrons": "an error in a change of 1.63 eV, against a bar of 0.50 and 1.60 for predicting no change"}}, "known_limit": "Against 12 measured cases on GaN and SiC, ten of this method's conduction edges were within about 0.8 eV, as often high as low. MgO's was about 3 eV too low, and that of an oxide of Al and Ti 1.5 eV too high. So a change in the barrier for electrons between insulators was no better than predicting none.", "caveats": ["By our own rule, a cell is partly crystallised if its cations' strongest Bragg peak is over half a perfect crystal's. Glassy ones have 0.15 to 0.4 of it, and some lie between.", "The hybrid's gaps of these glasses can miss those of real films by about 2 eV either way. Silica's is 9.9 eV against a measured 8.9 (Afanas'ev and Stesmans, 2000), and MgO's barriers on GaN are 2.3 eV for holes and 0.1 for electrons, against a measured 1.2 and 2.8 (Supardan and colleagues, 2019)."], "quench_ps": 14.4, "partly_crystallised": false, "strongest_bragg_peak_of_the_cations": 0.176, "barriers_ev": {"electrons": 2.529, "holes": 1.271}, "r2scan_gap_at_one_k_point_ev": 2.28, "largest_force_left_ev_angstrom": 0.067, "structure_from_learned_potential": {"lattice_angstrom": [[9.567, 5.524, 0.0], [-9.567, 5.524, 0.0], [0.0, 0.0, 44.832]], "sites_fractional": [["Ga", 0.0044, 0.5018, 0.6253], ["Ga", 0.1619, 0.8296, 0.6273], ["Ga", 0.003, 0.9998, 0.6237], ["Ga", 0.1657, 0.3304, 0.6262], ["Ga", 0.3344, 0.6658, 0.6277], ["Ga", 0.334, 0.1712, 0.6257], ["Ga", 0.5038, 0.4961, 0.6263], ["Ga", 0.6676, 0.8307, 0.625], ["Ga", 0.5031, 0.0013, 0.6242], ["Ga", 0.6623, 0.3292, 0.6226], ["Ga", 0.8342, 0.6712, 0.6271], ["Ga", 0.831, 0.1668, 0.6246], ["N", 0.1712, 0.6686, 0.612], ["N", 0.331, 0.9992, 0.6138], ["N", 0.1667, 0.1676, 0.6105], ["N", 0.3348, 0.4988, 0.614], ["N", 0.4995, 0.8301, 0.6111], ["N", 0.4975, 0.3328, 0.6093], ["N", 0.6668, 0.6649, 0.6113], ["N", 0.8337, 0.9993, 0.6123], ["N", 0.6672, 0.1653, 0.6091], ["N", 0.8344, 0.5019, 0.6135], ["N", 0.9996, 0.8319, 0.6105], ["N", 0.0012, 0.334, 0.6113], ["Ga", 0.1681, 0.6676, 0.5683], ["Ga", 0.3325, 0.9999, 0.5687], ["Ga", 0.1671, 0.1673, 0.5675], ["Ga", 0.3338, 0.5001, 0.5689], ["Ga", 0.4996, 0.8323, 0.5679], ["Ga", 0.499, 0.3334, 0.5669], ["Ga", 0.6667, 0.6661, 0.5679], ["Ga", 0.8332, 0.9998, 0.5679], ["Ga", 0.6667, 0.1662, 0.5666], ["Ga", 0.8339, 0.5011, 0.5684], ["Ga", 1.0, 0.8326, 0.5676], ["Ga", 0.0005, 0.3335, 0.5678], ["N", 0.0, 0.5, 0.5536], ["N", 0.1667, 0.8333, 0.5536], ["N", 0.0, 0.0, 0.5536], ["N", 0.1667, 0.3333, 0.5536], ["N", 0.3333, 0.6667, 0.5536], ["N", 0.3333, 0.1667, 0.5536], ["N", 0.5, 0.5, 0.5536], ["N", 0.6667, 0.8333, 0.5536], ["N", 0.5, 0.0, 0.5536], ["N", 0.6667, 0.3333, 0.5536], ["N", 0.8333, 0.6667, 0.5536], ["N", 0.8333, 0.1667, 0.5536], ["Ga", 0.0, 0.5, 0.51], ["Ga", 0.1667, 0.8333, 0.51], ["Ga", 0.0, 0.0, 0.51], ["Ga", 0.1667, 0.3333, 0.51], ["Ga", 0.3333, 0.6667, 0.51], ["Ga", 0.3333, 0.1667, 0.51], ["Ga", 0.5, 0.5, 0.51], ["Ga", 0.6667, 0.8333, 0.51], ["Ga", 0.5, 0.0, 0.51], ["Ga", 0.6667, 0.3333, 0.51], ["Ga", 0.8333, 0.6667, 0.51], ["Ga", 0.8333, 0.1667, 0.51], ["N", 0.1667, 0.6667, 0.4957], ["N", 0.3333, 1.0, 0.4957], ["N", 0.1667, 0.1667, 0.4957], ["N", 0.3333, 0.5, 0.4957], ["N", 0.5, 0.8333, 0.4957], ["N", 0.5, 0.3333, 0.4957], ["N", 0.6667, 0.6667, 0.4957], ["N", 0.8333, 1.0, 0.4957], ["N", 0.6667, 0.1667, 0.4957], ["N", 0.8333, 0.5, 0.4957], ["N", 0.0, 0.8333, 0.4957], ["N", 1.0, 0.3333, 0.4957], ["Ga", 0.1667, 0.6667, 0.452], ["Ga", 0.3333, 1.0, 0.452], ["Ga", 0.1667, 0.1667, 0.452], ["Ga", 0.3333, 0.5, 0.452], ["Ga", 0.5, 0.8333, 0.452], ["Ga", 0.5, 0.3333, 0.452], ["Ga", 0.6667, 0.6667, 0.452], ["Ga", 0.8333, 1.0, 0.452], ["Ga", 0.6667, 0.1667, 0.452], ["Ga", 0.8333, 0.5, 0.452], ["Ga", 0.0, 0.8333, 0.452], ["Ga", 1.0, 0.3333, 0.452], ["N", 0.0, 0.5, 0.4378], ["N", 0.1667, 0.8333, 0.4378], ["N", 0.0, 0.0, 0.4378], ["N", 0.1667, 0.3333, 0.4378], ["N", 0.3333, 0.6667, 0.4378], ["N", 0.3333, 0.1667, 0.4378], ["N", 0.5, 0.5, 0.4378], ["N", 0.6667, 0.8333, 0.4378], ["N", 0.5, 0.0, 0.4378], ["N", 0.6667, 0.3333, 0.4378], ["N", 0.8333, 0.6667, 0.4378], ["N", 0.8333, 0.1667, 0.4378], ["Ga", 0.0, 0.5, 0.3941], ["Ga", 0.1667, 0.8333, 0.3941], ["Ga", 0.0, 0.0, 0.3941], ["Ga", 0.1667, 0.3333, 0.3941], ["Ga", 0.3333, 0.6667, 0.3941], ["Ga", 0.3333, 0.1667, 0.3941], ["Ga", 0.5, 0.5, 0.3941], ["Ga", 0.6667, 0.8333, 0.3941], ["Ga", 0.5, 0.0, 0.3941], ["Ga", 0.6667, 0.3333, 0.3941], ["Ga", 0.8333, 0.6667, 0.3941], ["Ga", 0.8333, 0.1667, 0.3941], ["N", 0.1667, 0.6667, 0.3798], ["N", 0.3333, 1.0, 0.3798], ["N", 0.1667, 0.1667, 0.3798], ["N", 0.3333, 0.5, 0.3798], ["N", 0.5, 0.8333, 0.3798], ["N", 0.5, 0.3333, 0.3798], ["N", 0.6667, 0.6667, 0.3798], ["N", 0.8333, 1.0, 0.3798], ["N", 0.6667, 0.1667, 0.3798], ["N", 0.8333, 0.5, 0.3798], ["N", 0.0, 0.8333, 0.3798], ["N", 1.0, 0.3333, 0.3798], ["H", 0.3333, 1.0, 0.3571], ["H", 0.1667, 0.1667, 0.3571], ["H", 0.3333, 0.5, 0.3571], ["H", 0.5, 0.8333, 0.3571], ["H", 0.6667, 0.6667, 0.3571], ["H", 0.6667, 0.1667, 0.3571], ["H", 0.8333, 0.5, 0.3571], ["H", 0.0, 0.8333, 0.3571], ["H", 1.0, 0.3333, 0.3571], ["Ga", 0.9952, 0.496, 0.9997], ["Ga", 0.1611, 0.8331, 0.9989], ["Ga", 0.9995, 0.9974, 0.0012], ["Ga", 0.1696, 0.3376, 0.9971], ["Ga", 0.3323, 0.6649, 0.0039], ["Ga", 0.3337, 0.1671, 0.998], ["Ga", 0.4926, 0.4963, 0.0009], ["Ga", 0.6665, 0.8344, 0.001], ["Ga", 0.4945, 0.9961, 0.0004], ["Ga", 0.6577, 0.3362, 0.9978], ["Ga", 0.8323, 0.667, 0.0001], ["Ga", 0.8311, 0.1648, 0.0046], ["N", 0.161, 0.6649, 0.0132], ["N", 0.3295, 0.9988, 0.0141], ["N", 0.1666, 0.1689, 0.0121], ["N", 0.3274, 0.4957, 0.0165], ["N", 0.5009, 0.8354, 0.0159], ["N", 0.4961, 0.331, 0.015], ["N", 0.6638, 0.6651, 0.0135], ["N", 0.8334, 0.0012, 0.0155], ["N", 0.6639, 0.1687, 0.0118], ["N", 0.8288, 0.4969, 0.0138], ["N", 0.9969, 0.8309, 0.0155], ["N", 0.9997, 0.3312, 0.0135], ["Ga", 0.1655, 0.667, 0.0576], ["Ga", 0.3322, 0.0001, 0.0575], ["Ga", 0.1678, 0.168, 0.0568], ["Ga", 0.3325, 0.4985, 0.0588], ["Ga", 0.5006, 0.834, 0.0587], ["Ga", 0.4993, 0.3327, 0.0579], ["Ga", 0.6662, 0.666, 0.0576], ["Ga", 0.8336, 0.9993, 0.0589], ["Ga", 0.6652, 0.1674, 0.0577], ["Ga", 0.8324, 0.4994, 0.0574], ["Ga", 0.9999, 0.8327, 0.0583], ["Ga", 0.002, 0.3343, 0.058], ["N", 0.0, 0.5, 0.0722], ["N", 0.1667, 0.8333, 0.0722], ["N", 0.0, 0.0, 0.0722], ["N", 0.1667, 0.3333, 0.0722], ["N", 0.3333, 0.6667, 0.0722], ["N", 0.3333, 0.1667, 0.0722], ["N", 0.5, 0.5, 0.0722], ["N", 0.6667, 0.8333, 0.0722], ["N", 0.5, 0.0, 0.0722], ["N", 0.6667, 0.3333, 0.0722], ["N", 0.8333, 0.6667, 0.0722], ["N", 0.8333, 0.1667, 0.0722], ["Ga", 0.0, 0.5, 0.1159], ["Ga", 0.1667, 0.8333, 0.1159], ["Ga", 0.0, 0.0, 0.1159], ["Ga", 0.1667, 0.3333, 0.1159], ["Ga", 0.3333, 0.6667, 0.1159], ["Ga", 0.3333, 0.1667, 0.1159], ["Ga", 0.5, 0.5, 0.1159], ["Ga", 0.6667, 0.8333, 0.1159], ["Ga", 0.5, 0.0, 0.1159], ["Ga", 0.6667, 0.3333, 0.1159], ["Ga", 0.8333, 0.6667, 0.1159], ["Ga", 0.8333, 0.1667, 0.1159], ["N", 0.1667, 0.6667, 0.1301], ["N", 0.3333, 1.0, 0.1301], ["N", 0.1667, 0.1667, 0.1301], ["N", 0.3333, 0.5, 0.1301], ["N", 0.5, 0.8333, 0.1301], ["N", 0.5, 0.3333, 0.1301], ["N", 0.6667, 0.6667, 0.1301], ["N", 0.8333, 1.0, 0.1301], ["N", 0.6667, 0.1667, 0.1301], ["N", 0.8333, 0.5, 0.1301], ["N", 0.0, 0.8333, 0.1301], ["N", 1.0, 0.3333, 0.1301], ["Ga", 0.1667, 0.6667, 0.1738], ["Ga", 0.3333, 1.0, 0.1738], ["Ga", 0.1667, 0.1667, 0.1738], ["Ga", 0.3333, 0.5, 0.1738], ["Ga", 0.5, 0.8333, 0.1738], ["Ga", 0.5, 0.3333, 0.1738], ["Ga", 0.6667, 0.6667, 0.1738], ["Ga", 0.8333, 1.0, 0.1738], ["Ga", 0.6667, 0.1667, 0.1738], ["Ga", 0.8333, 0.5, 0.1738], ["Ga", 0.0, 0.8333, 0.1738], ["Ga", 1.0, 0.3333, 0.1738], ["N", 0.0, 0.5, 0.1881], ["N", 0.1667, 0.8333, 0.1881], ["N", 0.0, 0.0, 0.1881], ["N", 0.1667, 0.3333, 0.1881], ["N", 0.3333, 0.6667, 0.1881], ["N", 0.3333, 0.1667, 0.1881], ["N", 0.5, 0.5, 0.1881], ["N", 0.6667, 0.8333, 0.1881], ["N", 0.5, 0.0, 0.1881], ["N", 0.6667, 0.3333, 0.1881], ["N", 0.8333, 0.6667, 0.1881], ["N", 0.8333, 0.1667, 0.1881], ["Ga", 0.0, 0.5, 0.2317], ["Ga", 0.1667, 0.8333, 0.2317], ["Ga", 0.0, 0.0, 0.2317], ["Ga", 0.1667, 0.3333, 0.2317], ["Ga", 0.3333, 0.6667, 0.2317], ["Ga", 0.3333, 0.1667, 0.2317], ["Ga", 0.5, 0.5, 0.2317], ["Ga", 0.6667, 0.8333, 0.2317], ["Ga", 0.5, 0.0, 0.2317], ["Ga", 0.6667, 0.3333, 0.2317], ["Ga", 0.8333, 0.6667, 0.2317], ["Ga", 0.8333, 0.1667, 0.2317], ["N", 0.1667, 0.6667, 0.246], ["N", 0.3333, 1.0, 0.246], ["N", 0.1667, 0.1667, 0.246], ["N", 0.3333, 0.5, 0.246], ["N", 0.5, 0.8333, 0.246], ["N", 0.5, 0.3333, 0.246], ["N", 0.6667, 0.6667, 0.246], ["N", 0.8333, 1.0, 0.246], ["N", 0.6667, 0.1667, 0.246], ["N", 0.8333, 0.5, 0.246], ["N", 0.0, 0.8333, 0.246], ["N", 1.0, 0.3333, 0.246], ["H", 0.3333, 1.0, 0.2688], ["H", 0.1667, 0.1667, 0.2688], ["H", 0.3333, 0.5, 0.2688], ["H", 0.5, 0.8333, 0.2688], ["H", 0.6667, 0.6667, 0.2688], ["H", 0.6667, 0.1667, 0.2688], ["H", 0.8333, 0.5, 0.2688], ["H", 0.0, 0.8333, 0.2688], ["H", 1.0, 0.3333, 0.2688], ["O", 0.5444, 0.8785, 0.7554], ["O", 0.7698, 0.9686, 0.8506], ["Be", 0.8407, 0.9751, 0.9453], ["Be", 0.8906, 0.6742, 0.8192], ["Hf", 0.8939, 0.7258, 0.7465], ["Hf", 0.3489, 0.7185, 0.7672], ["Hf", 0.6447, 0.1676, 0.6909], ["O", 0.8235, 0.1915, 0.665], ["Be", 0.6324, 0.487, 0.7901], ["O", 0.9206, 0.6361, 0.904], ["Hf", 0.969, 0.51, 0.8725], ["Hf", 0.82, 0.4842, 0.936], ["O", 0.8699, 0.5329, 0.8364], ["O", 0.4312, 0.1544, 0.7635], ["O", 0.8153, 0.3485, 0.7064], ["O", 0.7375, 0.5384, 0.7208], ["O", 0.1492, 0.692, 0.863], ["O", 0.0037, 0.8758, 0.7139], ["O", 0.807, 0.5853, 0.7859], ["Hf", 0.4382, 0.5838, 0.822], ["Be", 0.4243, 0.2595, 0.8865], ["O", 0.0139, 0.2231, 0.8881], ["Be", 0.5136, 0.8384, 0.6695], ["O", 0.8847, 0.848, 0.7782], ["Be", 0.1273, 0.3324, 0.744], ["O", 0.0348, 0.1175, 0.8227], ["O", 0.068, 0.7611, 0.8128], ["Hf", 0.0615, 0.9526, 0.8064], ["O", 0.3649, 0.6547, 0.9649], ["O", 0.5466, 0.4835, 0.6666], ["O", 0.8621, 0.1327, 0.9387], ["O", 0.4726, 0.9681, 0.9595], ["Hf", 0.652, 0.6593, 0.6922], ["Hf", 0.501, 0.8174, 0.938], ["O", 0.6117, 0.8985, 0.9025], ["O", 0.6368, 0.3672, 0.9568], ["O", 0.1497, 0.857, 0.9585], ["O", 0.5318, 0.4392, 0.7606], ["O", 0.8805, 0.8028, 0.8325], ["O", 0.6833, 0.8701, 0.9606], ["O", 0.1119, 0.6218, 0.7691], ["O", 0.3684, 0.6997, 0.6692], ["O", 0.8638, 0.9162, 0.9119], ["O", 0.462, 0.5929, 0.7137], ["Be", 0.5751, 0.3812, 0.8343], ["Be", 0.435, 0.5102, 0.7467], ["O", 0.2791, 0.6816, 0.725], ["O", 0.1364, 0.3055, 0.6677], ["Be", 0.3583, 0.6401, 0.7021], ["O", 0.1594, 0.9446, 0.8514], ["O", 0.3625, 0.1734, 0.9572], ["Be", 0.1554, 0.7779, 0.7828], ["O", 0.1242, 0.5051, 0.9], ["Hf", 0.9866, 0.3336, 0.6906], ["Be", 0.8659, 0.1038, 0.7361], ["Hf", 0.3043, 0.6687, 0.8835], ["O", 0.598, 0.2724, 0.6603], ["Be", 0.5851, 0.0018, 0.7354], ["Hf", 0.3309, 0.9968, 0.9326], ["O", 0.6372, 0.7981, 0.8128], ["Be", 0.771, 0.8472, 0.8341], ["O", 0.7322, 0.7597, 0.7324], ["Be", 0.5954, 0.4098, 0.7325], ["O", 0.84, 0.3459, 0.7934], ["O", 0.9624, 0.9631, 0.9618], ["O", 0.1034, 0.7898, 0.667], ["O", 0.2958, 0.0766, 0.8079], ["Be", 0.0621, 0.6523, 0.6829], ["Be", 0.1306, 0.7955, 0.8447], ["Hf", 0.9755, 0.8327, 0.9302], ["Be", 0.5356, 0.1468, 0.8722], ["O", 0.9986, 0.6194, 0.7161], ["O", 0.6304, 0.3457, 0.8052], ["Be", 0.6792, 0.236, 0.7983], ["O", 0.1175, 0.1035, 0.7726], ["O", 0.1047, 0.8565, 0.7616], ["Be", 0.7987, 0.4544, 0.8055], ["Be", 0.4968, 0.3192, 0.677], ["O", 0.4491, 0.3789, 0.9092], ["Be", 0.8454, 0.4932, 0.7124], ["O", 0.3336, 0.2176, 0.6659], ["O", 0.8474, 0.0534, 0.769], ["O", 0.4416, 0.4565, 0.9619], ["O", 0.5805, 0.078, 0.802], ["O", 0.7315, 0.0775, 0.7205], ["Hf", 0.6992, 0.8453, 0.77], ["Be", 0.0027, 0.1436, 0.7856], ["Hf", 0.8002, 0.0498, 0.891], ["O", 0.1739, 0.3792, 0.9557], ["Hf", 0.0513, 0.4489, 0.7984], ["O", 0.039, 0.5153, 0.6668], ["O", 0.3376, 0.4857, 0.8648], ["Be", 0.3446, 0.516, 0.9492], ["O", 0.5223, 0.2863, 0.7112], ["O", 0.2541, 0.1927, 0.8717], ["O", 0.6367, 0.8055, 0.6672], ["O", 0.581, 0.5196, 0.8223], ["O", 0.534, 0.2876, 0.8606], ["O", 0.2841, 0.3632, 0.7452], ["Hf", 0.1564, 0.2818, 0.8507], ["Be", 0.4616, 0.3424, 0.9438], ["Hf", 0.0124, 0.331, 0.9267], ["O", 0.0623, 0.3029, 0.7773], ["O", 0.4907, 0.0451, 0.7197], ["O", 0.955, 0.4501, 0.9591], ["O", 0.3251, 0.8691, 0.7858], ["O", 0.4056, 0.6013, 0.9156], ["O", 0.8527, 0.6622, 0.9589], ["Be", 0.3158, 0.0354, 0.8391], ["O", 0.4414, 0.7511, 0.8487], ["Be", 0.411, 0.0406, 0.7879], ["O", 0.0858, 0.4356, 0.7277], ["Hf", 0.577, 0.9657, 0.8389], ["Hf", 0.1574, 0.1494, 0.6918], ["Be", 0.1373, 0.949, 0.7337], ["Hf", 0.3203, 0.2478, 0.7776], ["Be", 0.179, 0.0364, 0.8791], ["O", 0.4762, 0.6294, 0.7733], ["O", 0.0368, 0.9969, 0.6644], ["O", 0.5385, 0.986, 0.664], ["O", 0.0467, 0.4045, 0.842], ["Be", 0.4105, 0.4838, 0.8964], ["O", 0.2673, 0.5847, 0.8039], ["O", 0.0159, 0.1859, 0.7191], ["O", 0.8369, 0.7168, 0.6677], ["Be", 0.993, 0.8413, 0.6789], ["O", 0.6734, 0.123, 0.8692], ["O", 0.4249, 0.0053, 0.8518], ["O", 0.8541, 0.3663, 0.9053], ["Be", 0.1123, 0.5878, 0.7337], ["O", 0.2549, 0.0847, 0.7203], ["O", 0.1536, 0.9633, 0.9088], ["O", 0.3392, 0.8195, 0.9128], ["O", 0.3046, 0.356, 0.8137], ["Be", 0.42, 0.136, 0.7287], ["O", 0.4433, 0.1325, 0.9019]]}, "structure_after_r2scan": {"lattice_angstrom": [[9.567, 5.524, 0.0], [-9.567, 5.524, 0.0], [0.0, 0.0, 44.832]], "sites_fractional": [["Ga", 0.0047, 0.5017, 0.6256], ["Ga", 0.162, 0.8294, 0.6274], ["Ga", 0.0038, 0.0, 0.6241], ["Ga", 0.1658, 0.3303, 0.6264], ["Ga", 0.3347, 0.6658, 0.6277], ["Ga", 0.3346, 0.1718, 0.626], ["Ga", 0.5045, 0.4963, 0.6266], ["Ga", 0.6681, 0.831, 0.6252], ["Ga", 0.5035, 0.0015, 0.6245], ["Ga", 0.6627, 0.3293, 0.6228], ["Ga", 0.8345, 0.6714, 0.6272], ["Ga", 0.8314, 0.1673, 0.6248], ["N", 0.1713, 0.6686, 0.612], ["N", 0.3315, 0.9996, 0.6139], ["N", 0.1673, 0.1678, 0.6106], ["N", 0.3353, 0.4988, 0.614], ["N", 0.5001, 0.8305, 0.6112], ["N", 0.4982, 0.3331, 0.6094], ["N", 0.6671, 0.6652, 0.6114], ["N", 0.8344, 0.9997, 0.6125], ["N", 0.6673, 0.1653, 0.6092], ["N", 0.8348, 0.502, 0.6135], ["N", 0.0001, 0.8322, 0.6106], ["N", 0.0017, 0.3342, 0.6113], ["Ga", 0.1681, 0.6676, 0.5684], ["Ga", 0.3325, 0.9999, 0.5689], ["Ga", 0.1671, 0.1673, 0.5677], ["Ga", 0.3338, 0.5001, 0.5691], ["Ga", 0.4997, 0.8324, 0.568], ["Ga", 0.4991, 0.3334, 0.5671], ["Ga", 0.6668, 0.6661, 0.5681], ["Ga", 0.8333, 0.9999, 0.5681], ["Ga", 0.6667, 0.1662, 0.5668], ["Ga", 0.8339, 0.5011, 0.5686], ["Ga", 1.0, 0.8327, 0.5678], ["Ga", 0.0006, 0.3336, 0.568], ["N", 0.0, 0.5, 0.5536], ["N", 0.1667, 0.8333, 0.5536], ["N", 0.0, 0.0, 0.5536], ["N", 0.1667, 0.3333, 0.5536], ["N", 0.3333, 0.6667, 0.5536], ["N", 0.3333, 0.1667, 0.5536], ["N", 0.5, 0.5, 0.5536], ["N", 0.6667, 0.8333, 0.5536], ["N", 0.5, 0.0, 0.5536], ["N", 0.6667, 0.3333, 0.5536], ["N", 0.8333, 0.6667, 0.5536], ["N", 0.8333, 0.1667, 0.5536], ["Ga", 0.0, 0.5, 0.51], ["Ga", 0.1667, 0.8333, 0.51], ["Ga", 0.0, 0.0, 0.51], ["Ga", 0.1667, 0.3333, 0.51], ["Ga", 0.3333, 0.6667, 0.51], ["Ga", 0.3333, 0.1667, 0.51], ["Ga", 0.5, 0.5, 0.51], ["Ga", 0.6667, 0.8333, 0.51], ["Ga", 0.5, 0.0, 0.51], ["Ga", 0.6667, 0.3333, 0.51], ["Ga", 0.8333, 0.6667, 0.51], ["Ga", 0.8333, 0.1667, 0.51], ["N", 0.1667, 0.6667, 0.4957], ["N", 0.3333, 1.0, 0.4957], ["N", 0.1667, 0.1667, 0.4957], ["N", 0.3333, 0.5, 0.4957], ["N", 0.5, 0.8333, 0.4957], ["N", 0.5, 0.3333, 0.4957], ["N", 0.6667, 0.6667, 0.4957], ["N", 0.8333, 1.0, 0.4957], ["N", 0.6667, 0.1667, 0.4957], ["N", 0.8333, 0.5, 0.4957], ["N", 0.0, 0.8333, 0.4957], ["N", 1.0, 0.3333, 0.4957], ["Ga", 0.1667, 0.6667, 0.452], ["Ga", 0.3333, 1.0, 0.452], ["Ga", 0.1667, 0.1667, 0.452], ["Ga", 0.3333, 0.5, 0.452], ["Ga", 0.5, 0.8333, 0.452], ["Ga", 0.5, 0.3333, 0.452], ["Ga", 0.6667, 0.6667, 0.452], ["Ga", 0.8333, 1.0, 0.452], ["Ga", 0.6667, 0.1667, 0.452], ["Ga", 0.8333, 0.5, 0.452], ["Ga", 0.0, 0.8333, 0.452], ["Ga", 1.0, 0.3333, 0.452], ["N", 0.0, 0.5, 0.4378], ["N", 0.1667, 0.8333, 0.4378], ["N", 0.0, 0.0, 0.4378], ["N", 0.1667, 0.3333, 0.4378], ["N", 0.3333, 0.6667, 0.4378], ["N", 0.3333, 0.1667, 0.4378], ["N", 0.5, 0.5, 0.4378], ["N", 0.6667, 0.8333, 0.4378], ["N", 0.5, 0.0, 0.4378], ["N", 0.6667, 0.3333, 0.4378], ["N", 0.8333, 0.6667, 0.4378], ["N", 0.8333, 0.1667, 0.4378], ["Ga", 0.0, 0.5, 0.3941], ["Ga", 0.1667, 0.8333, 0.3941], ["Ga", 0.0, 0.0, 0.3941], ["Ga", 0.1667, 0.3333, 0.3941], ["Ga", 0.3333, 0.6667, 0.3941], ["Ga", 0.3333, 0.1667, 0.3941], ["Ga", 0.5, 0.5, 0.3941], ["Ga", 0.6667, 0.8333, 0.3941], ["Ga", 0.5, 0.0, 0.3941], ["Ga", 0.6667, 0.3333, 0.3941], ["Ga", 0.8333, 0.6667, 0.3941], ["Ga", 0.8333, 0.1667, 0.3941], ["N", 0.1667, 0.6667, 0.3798], ["N", 0.3333, 1.0, 0.3798], ["N", 0.1667, 0.1667, 0.3798], ["N", 0.3333, 0.5, 0.3798], ["N", 0.5, 0.8333, 0.3798], ["N", 0.5, 0.3333, 0.3798], ["N", 0.6667, 0.6667, 0.3798], ["N", 0.8333, 1.0, 0.3798], ["N", 0.6667, 0.1667, 0.3798], ["N", 0.8333, 0.5, 0.3798], ["N", 0.0, 0.8333, 0.3798], ["N", 1.0, 0.3333, 0.3798], ["H", 0.3333, 1.0, 0.3571], ["H", 0.1667, 0.1667, 0.3571], ["H", 0.3333, 0.5, 0.3571], ["H", 0.5, 0.8333, 0.3571], ["H", 0.6667, 0.6667, 0.3571], ["H", 0.6667, 0.1667, 0.3571], ["H", 0.8333, 0.5, 0.3571], ["H", 0.0, 0.8333, 0.3571], ["H", 1.0, 0.3333, 0.3571], ["Ga", 0.9968, 0.4965, 0.0004], ["Ga", 0.1627, 0.8347, 0.9993], ["Ga", 0.0, 0.9983, 0.0025], ["Ga", 0.1708, 0.3398, 0.9978], ["Ga", 0.3343, 0.6664, 0.0041], ["Ga", 0.3354, 0.1685, 0.9981], ["Ga", 0.495, 0.4975, 0.0011], ["Ga", 0.6693, 0.8372, 0.0018], ["Ga", 0.4982, 0.9995, 0.0008], ["Ga", 0.6595, 0.3354, 0.9981], ["Ga", 0.834, 0.6683, 0.0005], ["Ga", 0.8381, 0.1646, 0.9963], ["N", 0.1632, 0.6666, 0.0134], ["N", 0.3315, 0.0005, 0.0141], ["N", 0.1688, 0.1706, 0.0123], ["N", 0.3302, 0.4975, 0.0166], ["N", 0.5023, 0.8369, 0.016], ["N", 0.498, 0.3319, 0.0151], ["N", 0.6655, 0.6664, 0.0136], ["N", 0.8352, 0.0042, 0.0154], ["N", 0.6705, 0.1701, 0.0108], ["N", 0.8301, 0.4982, 0.0139], ["N", 0.9988, 0.8313, 0.0159], ["N", 0.0003, 0.3311, 0.0131], ["Ga", 0.1655, 0.667, 0.0576], ["Ga", 0.3328, 0.0004, 0.0575], ["Ga", 0.1681, 0.1685, 0.0569], ["Ga", 0.3325, 0.4985, 0.0588], ["Ga", 0.5009, 0.8344, 0.0587], ["Ga", 0.4997, 0.3326, 0.0579], ["Ga", 0.6665, 0.6664, 0.0577], ["Ga", 0.8336, 0.0015, 0.0582], ["Ga", 0.6683, 0.1679, 0.0564], ["Ga", 0.8323, 0.4994, 0.0575], ["Ga", 0.9999, 0.8327, 0.0585], ["Ga", 0.0002, 0.3321, 0.057], ["N", 0.0, 0.5, 0.0722], ["N", 0.1667, 0.8333, 0.0722], ["N", 0.0, 0.0, 0.0722], ["N", 0.1667, 0.3333, 0.0722], ["N", 0.3333, 0.6667, 0.0722], ["N", 0.3333, 0.1667, 0.0722], ["N", 0.5, 0.5, 0.0722], ["N", 0.6667, 0.8333, 0.0722], ["N", 0.5, 0.0, 0.0722], ["N", 0.6667, 0.3333, 0.0722], ["N", 0.8333, 0.6667, 0.0722], ["N", 0.8333, 0.1667, 0.0722], ["Ga", 0.0, 0.5, 0.1159], ["Ga", 0.1667, 0.8333, 0.1159], ["Ga", 0.0, 0.0, 0.1159], ["Ga", 0.1667, 0.3333, 0.1159], ["Ga", 0.3333, 0.6667, 0.1159], ["Ga", 0.3333, 0.1667, 0.1159], ["Ga", 0.5, 0.5, 0.1159], ["Ga", 0.6667, 0.8333, 0.1159], ["Ga", 0.5, 0.0, 0.1159], ["Ga", 0.6667, 0.3333, 0.1159], ["Ga", 0.8333, 0.6667, 0.1159], ["Ga", 0.8333, 0.1667, 0.1159], ["N", 0.1667, 0.6667, 0.1301], ["N", 0.3333, 1.0, 0.1301], ["N", 0.1667, 0.1667, 0.1301], ["N", 0.3333, 0.5, 0.1301], ["N", 0.5, 0.8333, 0.1301], ["N", 0.5, 0.3333, 0.1301], ["N", 0.6667, 0.6667, 0.1301], ["N", 0.8333, 1.0, 0.1301], ["N", 0.6667, 0.1667, 0.1301], ["N", 0.8333, 0.5, 0.1301], ["N", 0.0, 0.8333, 0.1301], ["N", 1.0, 0.3333, 0.1301], ["Ga", 0.1667, 0.6667, 0.1738], ["Ga", 0.3333, 1.0, 0.1738], ["Ga", 0.1667, 0.1667, 0.1738], ["Ga", 0.3333, 0.5, 0.1738], ["Ga", 0.5, 0.8333, 0.1738], ["Ga", 0.5, 0.3333, 0.1738], ["Ga", 0.6667, 0.6667, 0.1738], ["Ga", 0.8333, 1.0, 0.1738], ["Ga", 0.6667, 0.1667, 0.1738], ["Ga", 0.8333, 0.5, 0.1738], ["Ga", 0.0, 0.8333, 0.1738], ["Ga", 1.0, 0.3333, 0.1738], ["N", 0.0, 0.5, 0.1881], ["N", 0.1667, 0.8333, 0.1881], ["N", 0.0, 0.0, 0.1881], ["N", 0.1667, 0.3333, 0.1881], ["N", 0.3333, 0.6667, 0.1881], ["N", 0.3333, 0.1667, 0.1881], ["N", 0.5, 0.5, 0.1881], ["N", 0.6667, 0.8333, 0.1881], ["N", 0.5, 0.0, 0.1881], ["N", 0.6667, 0.3333, 0.1881], ["N", 0.8333, 0.6667, 0.1881], ["N", 0.8333, 0.1667, 0.1881], ["Ga", 0.0, 0.5, 0.2317], ["Ga", 0.1667, 0.8333, 0.2317], ["Ga", 0.0, 0.0, 0.2317], ["Ga", 0.1667, 0.3333, 0.2317], ["Ga", 0.3333, 0.6667, 0.2317], ["Ga", 0.3333, 0.1667, 0.2317], ["Ga", 0.5, 0.5, 0.2317], ["Ga", 0.6667, 0.8333, 0.2317], ["Ga", 0.5, 0.0, 0.2317], ["Ga", 0.6667, 0.3333, 0.2317], ["Ga", 0.8333, 0.6667, 0.2317], ["Ga", 0.8333, 0.1667, 0.2317], ["N", 0.1667, 0.6667, 0.246], ["N", 0.3333, 1.0, 0.246], ["N", 0.1667, 0.1667, 0.246], ["N", 0.3333, 0.5, 0.246], ["N", 0.5, 0.8333, 0.246], ["N", 0.5, 0.3333, 0.246], ["N", 0.6667, 0.6667, 0.246], ["N", 0.8333, 1.0, 0.246], ["N", 0.6667, 0.1667, 0.246], ["N", 0.8333, 0.5, 0.246], ["N", 0.0, 0.8333, 0.246], ["N", 1.0, 0.3333, 0.246], ["H", 0.3333, 1.0, 0.2688], ["H", 0.1667, 0.1667, 0.2688], ["H", 0.3333, 0.5, 0.2688], ["H", 0.5, 0.8333, 0.2688], ["H", 0.6667, 0.6667, 0.2688], ["H", 0.6667, 0.1667, 0.2688], ["H", 0.8333, 0.5, 0.2688], ["H", 0.0, 0.8333, 0.2688], ["H", 1.0, 0.3333, 0.2688], ["O", 0.5458, 0.8776, 0.7553], ["O", 0.7662, 0.9608, 0.8504], ["Be", 0.8446, 0.9824, 0.9483], ["Be", 0.8937, 0.6734, 0.8196], ["Hf", 0.8951, 0.7252, 0.7471], ["Hf", 0.3499, 0.7188, 0.7673], ["Hf", 0.6458, 0.1679, 0.6913], ["O", 0.8242, 0.1928, 0.6649], ["Be", 0.6336, 0.4875, 0.7904], ["O", 0.9195, 0.635, 0.9039], ["Hf", 0.9697, 0.5108, 0.8738], ["Hf", 0.821, 0.4867, 0.9366], ["O", 0.8745, 0.5312, 0.8364], ["O", 0.4305, 0.1544, 0.7636], ["O", 0.8167, 0.3479, 0.7071], ["O", 0.7394, 0.5375, 0.7212], ["O", 0.15, 0.6915, 0.8633], ["O", 0.0035, 0.874, 0.7139], ["O", 0.8089, 0.5849, 0.7864], ["Hf", 0.4374, 0.5838, 0.8225], ["Be", 0.4221, 0.2578, 0.887], ["O", 0.0046, 0.2202, 0.892], ["Be", 0.5136, 0.8379, 0.6696], ["O", 0.8855, 0.8473, 0.7787], ["Be", 0.1291, 0.3346, 0.7445], ["O", 0.034, 0.1175, 0.8237], ["O", 0.0703, 0.763, 0.813], ["Hf", 0.062, 0.9539, 0.8069], ["O", 0.3688, 0.6575, 0.9652], ["O", 0.5484, 0.4838, 0.6667], ["O", 0.8756, 0.1515, 0.954], ["O", 0.4727, 0.9696, 0.9599], ["Hf", 0.6529, 0.6598, 0.6925], ["Hf", 0.5035, 0.821, 0.9389], ["O", 0.6153, 0.9094, 0.9038], ["O", 0.6381, 0.3686, 0.957], ["O", 0.1495, 0.8576, 0.9587], ["O", 0.5337, 0.4402, 0.7609], ["O", 0.8798, 0.7991, 0.8332], ["O", 0.6854, 0.8735, 0.9612], ["O", 0.1126, 0.6215, 0.7694], ["O", 0.3688, 0.6991, 0.6692], ["O", 0.8672, 0.933, 0.914], ["O", 0.462, 0.5919, 0.7136], ["Be", 0.5708, 0.3783, 0.834], ["Be", 0.4353, 0.5099, 0.7469], ["O", 0.2807, 0.6834, 0.725], ["O", 0.1357, 0.3045, 0.6677], ["Be", 0.3578, 0.6394, 0.7022], ["O", 0.1599, 0.9459, 0.8519], ["O", 0.3646, 0.1748, 0.9572], ["Be", 0.1567, 0.7784, 0.783], ["O", 0.1252, 0.5062, 0.9013], ["Hf", 0.9873, 0.3328, 0.6911], ["Be", 0.8674, 0.1039, 0.7365], ["Hf", 0.3049, 0.6694, 0.8843], ["O", 0.5998, 0.2734, 0.6605], ["Be", 0.5873, 0.0021, 0.7357], ["Hf", 0.3305, 0.9965, 0.933], ["O", 0.6368, 0.7938, 0.8125], ["Be", 0.7674, 0.8388, 0.8341], ["O", 0.7327, 0.7583, 0.7327], ["Be", 0.5969, 0.4099, 0.733], ["O", 0.84, 0.3445, 0.7934], ["O", 0.9638, 0.9615, 0.9631], ["O", 0.1038, 0.7892, 0.667], ["O", 0.2964, 0.0781, 0.8084], ["Be", 0.0648, 0.6526, 0.6832], ["Be", 0.1324, 0.7964, 0.8452], ["Hf", 0.9756, 0.8369, 0.9312], ["Be", 0.5313, 0.143, 0.8716], ["O", 0.0008, 0.6189, 0.7162], ["O", 0.6308, 0.3454, 0.8054], ["Be", 0.6789, 0.236, 0.7979], ["O", 0.1188, 0.1053, 0.7734], ["O", 0.1061, 0.8564, 0.7615], ["Be", 0.7996, 0.4534, 0.8058], ["Be", 0.498, 0.3197, 0.6772], ["O", 0.4528, 0.3805, 0.9092], ["Be", 0.8477, 0.4932, 0.7129], ["O", 0.3344, 0.2189, 0.666], ["O", 0.8497, 0.0538, 0.7692], ["O", 0.4482, 0.461, 0.9619], ["O", 0.5793, 0.078, 0.8012], ["O", 0.7334, 0.0764, 0.7206], ["Hf", 0.7008, 0.8452, 0.77], ["Be", 0.0042, 0.146, 0.7858], ["Hf", 0.7989, 0.0477, 0.8888], ["O", 0.1823, 0.3859, 0.9561], ["Hf", 0.0513, 0.4499, 0.7994], ["O", 0.0391, 0.5147, 0.6669], ["O", 0.338, 0.4853, 0.8655], ["Be", 0.3503, 0.5194, 0.9498], ["O", 0.5216, 0.2874, 0.7115], ["O", 0.2487, 0.1922, 0.8734], ["O", 0.6367, 0.8049, 0.6672], ["O", 0.579, 0.5175, 0.8222], ["O", 0.5234, 0.2801, 0.8596], ["O", 0.2848, 0.3629, 0.7455], ["Hf", 0.1576, 0.2835, 0.8512], ["Be", 0.4671, 0.3451, 0.9442], ["Hf", 0.0159, 0.3367, 0.9291], ["O", 0.0627, 0.3055, 0.7777], ["O", 0.4934, 0.0467, 0.7202], ["O", 0.9602, 0.4589, 0.9594], ["O", 0.326, 0.8693, 0.786], ["O", 0.4112, 0.6049, 0.9157], ["O", 0.8538, 0.6644, 0.9592], ["Be", 0.3157, 0.0372, 0.8395], ["O", 0.4432, 0.7507, 0.8493], ["Be", 0.4113, 0.0405, 0.7878], ["O", 0.09, 0.4374, 0.7275], ["Hf", 0.5729, 0.9639, 0.8379], ["Hf", 0.1582, 0.1495, 0.6922], ["Be", 0.1378, 0.9471, 0.7334], ["Hf", 0.322, 0.2489, 0.7781], ["Be", 0.176, 0.0354, 0.8798], ["O", 0.4746, 0.6278, 0.7732], ["O", 0.0378, 0.9972, 0.6647], ["O", 0.5391, 0.9855, 0.6641], ["O", 0.0482, 0.401, 0.843], ["Be", 0.4136, 0.4857, 0.8969], ["O", 0.2677, 0.5846, 0.8044], ["O", 0.0165, 0.1861, 0.7194], ["O", 0.8372, 0.717, 0.6677], ["Be", 0.9933, 0.8407, 0.6791], ["O", 0.6712, 0.1227, 0.8673], ["O", 0.4213, 0.0004, 0.8512], ["O", 0.8546, 0.3653, 0.9064], ["Be", 0.1144, 0.5885, 0.734], ["O", 0.2555, 0.0825, 0.7199], ["O", 0.1516, 0.9616, 0.9092], ["O", 0.3408, 0.8204, 0.9132], ["O", 0.3018, 0.3534, 0.8147], ["Be", 0.4204, 0.1359, 0.7289], ["O", 0.4409, 0.1295, 0.9015]]}, "definitions": "The barrier for holes is the channel's valence edge less the insulator's, and that for electrons is the insulator's conduction edge less the channel's. By our own rule, the glass's valence edge passes over one filled level for every 20 anions, which in oxides usually puts it 0.2 to 0.7 eV under the highest, and with nitrogen can put it further. Its conduction edge passes over up to as many empty levels that are spread over fewer than ten atoms.", "run_times": ["r²SCAN and HSE06 on the channel's crystal (4 atoms): 11 s on 16 vCPUs (Intel Xeon).", "melt, quench and vibrations of the glass with PET-MAD, 6 runs (120 atoms): 1,316 to 4,186 s each on 4 vCPUs (AMD EPYC, Intel Xeon).", "r²SCAN relaxation of the glass in the DFT code, 6 runs (120 atoms): 196 to 1,055 s each on 16 vCPUs (AMD EPYC, Intel Xeon).", "levels of the glass in the DFT code, once with HSE06 and twice with dielectric-dependent PBE0, 6 runs (120 atoms): 458 to 954 s each on 16 vCPUs (AMD EPYC, Intel Xeon).", "melt and quench of the insulator on the channel with PET-MAD, 10 runs (304 atoms): 1,325 to 2,072 s each on 16 vCPUs (AMD EPYC, Intel Xeon).", "r²SCAN relaxation of the stack in the DFT code, 10 runs (394 atoms): 424 to 914 s each on 16 vCPUs (AMD EPYC, Intel Xeon)."]}